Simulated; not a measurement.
{"formula": "MgZrZn3", "space_group": "Cmcm", "property": "Bader charges", "method": {"name": "r²SCAN, with Bader's analysis of the density", "program": "our DFT code", "known_error": "In our tests on over 100 crystals, our DFT code's and VASP's mean charges of an element differed by 0.01 e in the median, and by about 0.3 e at most, in perchlorates, where our DFT code's match a calculation with all the electrons."}, "notes": ["Sites are numbered by element in the order of the structure's list, and are given only where an element's atoms differ by 0.05 e or more.", "A Bader charge is not an oxidation state: in a salt it's usually smaller, and in an alloy it also counts how the atoms share the space.", "Our own script averages the atoms' charges, and gives any maximum of the density on a bond between two like atoms of a non-metal or metalloid to those atoms.", "Electrons between the atoms, as in an electride, count as an atom's unless the density has a maximum there."], "structure": {"cell": {"a": 3.186, "b": 25.165, "c": 4.319}, "sites": [["Mg", "4c", 0, 0.2145, 0.25], ["Zr", "4c", 0, 0.9279, 0.25], ["Zn", "4c", 0, 0.3275, 0.25], ["Zn", "4c", 0, 0.5244, 0.25], ["Zn", "4c", 0, 0.6221, 0.25]], "relaxed_in": "r²SCAN", "starting_structure": "a calculated one from the Alexandria database"}, "values": {"mean_charges_e": {"Mg": 1.48, "Zr": 1.34, "Zn": -0.94}, "charges_of_unlike_sites_e": {"Zn1": -1.38, "Zn2": -0.68, "Zn3": -0.76}, "mean_basin_volumes_Å3": {"Mg": 7.3, "Zr": 15.8, "Zn": 21.2}}, "ground_state": {"method": "r²SCAN", "program": "our DFT code", "energy_above_hull_meV_per_atom": 44, "magnetic_order": "none"}, "run_times": {"this_property": ["Our DFT code, r²SCAN single point with Bader charges (10 atoms, 720 k-points): 13 s on 16 vCPUs (AMD EPYC)."]}}